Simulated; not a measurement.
{"formula": "C30H22", "space_group": "P-1", "property": "relaxed structure and formation energy", "method": {"name": "r²SCAN+rVV10", "program": "dft", "known_error": "On molecular and organic crystals with hydrogen in our tests, none with a Hubbard U, it put 14 formation energies 0.1 eV per atom below their measured enthalpies, and made volumes 5% too small, on average. Its competing phases and elements may have used any of our builds. Put on one zero, their energies agreed within 0.13 meV per atom in nine of ten, but about one magnetic run in fifty ended in another state."}, "notes": ["The hull is built from a list of measured and predicted phases of these elements, in the same method. Most of those were relaxed by a learned potential and then loosely by DFT, which in a few left the potential's cell as it was.", "The formation energy leaves out zero-point energy, which matters with so much hydrogen.", "The cohesive energy is relative to free atoms, and not to free molecules.", "An organic compound can lie far above the hull and still keep, since its bonds change only over high barriers.", "The groups are judged by their atoms' distances, and leave out bonds to metals.", "A label such as C1 counts that element's sites, in the structure's order.", "The formation energy is relative to graphite and H₂ molecules.", "Our list of phases has no other structure of this formula, so none was compared.", "In a crystal of molecules, the gap in r²SCAN+rVV10 was typically 35 to 45% narrower than by G₀W₀ in our tests."], "structure": {"cell": {"a": 5.945, "b": 8.322, "c": 10.621, "alpha": 105.59, "beta": 92.02, "gamma": 93.05}, "sites": [["C", "2i", 0.0125, 0.3467, 0.3124], ["C", "2i", 0.0908, 0.2952, 0.0845], ["C", "2i", 0.1151, 0.6428, 0.9386], ["C", "2i", 0.1542, 0.2904, 0.2106], ["C", "2i", 0.151, 0.0676, 0.7122], ["C", "2i", 0.1937, 0.5897, 0.7094], ["C", "2i", 0.1952, 0.1865, 0.6448], ["C", "2i", 0.2555, 0.5848, 0.8368], ["C", "2i", 0.3225, 0.0239, 0.787], ["C", "2i", 0.3471, 0.5382, 0.6013], ["C", "2i", 0.3912, 0.6458, 0.523], ["C", "2i", 0.4119, 0.2623, 0.6495], ["C", "2i", 0.4162, 0.7843, 0.2772], ["C", "2i", 0.4583, 0.3885, 0.5769], ["C", "2i", 0.4612, 0.9016, 0.2079], ["H", "2i", -0.0172, 0.0083, 0.7061], ["H", "2i", 0.0636, 0.3431, 0.4105], ["H", "2i", 0.0607, 0.2209, 0.5873], ["H", "2i", 0.1656, 0.6382, 0.0365], ["H", "2i", 0.2007, 0.2519, 0.0046], ["H", "2i", 0.2481, 0.7244, 0.2721], ["H", "2i", 0.3146, 0.2437, 0.2306], ["H", "2i", 0.2867, 0.9321, 0.8405], ["H", "2i", 0.3136, 0.7647, 0.5448], ["H", "2i", 0.3272, 0.9335, 0.1488], ["H", "2i", 0.4159, 0.5375, 0.8561]], "relaxed_in": "r²SCAN+rVV10", "before_relaxation": {"source": "a measured one from the Crystallography Open Database", "space_group": "P-1", "cell": {"a": 6.088, "b": 8.412, "c": 10.656, "alpha": 104.52, "beta": 91.26, "gamma": 92.36}, "sites": [["C", "2i", 0.0089, 0.3523, 0.3149], ["C", "2i", 0.0907, 0.2959, 0.0903], ["C", "2i", 0.1121, 0.6465, 0.9355], ["C", "2i", 0.1502, 0.2965, 0.216], ["C", "2i", 0.1586, 0.0714, 0.7144], ["C", "2i", 0.1944, 0.5896, 0.7087], ["C", "2i", 0.2, 0.1895, 0.648], ["C", "2i", 0.2527, 0.5892, 0.8357], ["C", "2i", 0.3216, 0.0261, 0.787], ["C", "2i", 0.3488, 0.5389, 0.6008], ["C", "2i", 0.3954, 0.6451, 0.5226], ["C", "2i", 0.4097, 0.2639, 0.6512], ["C", "2i", 0.425, 0.7849, 0.2766], ["C", "2i", 0.4561, 0.3893, 0.5774], ["C", "2i", 0.47, 0.9017, 0.2086], ["H", "2i", 0.0154, 0.0206, 0.7098], ["H", "2i", 0.0512, 0.351, 0.401], ["H", "2i", 0.0843, 0.2209, 0.5994], ["H", "2i", 0.1541, 0.6465, 0.0219], ["H", "2i", 0.1874, 0.2564, 0.0218], ["H", "2i", 0.28, 0.7376, 0.274], ["H", "2i", 0.289, 0.2584, 0.2344], ["H", "2i", 0.2914, 0.9459, 0.8339], ["H", "2i", 0.3228, 0.7456, 0.538], ["H", "2i", 0.3562, 0.9326, 0.1583], ["H", "2i", 0.3903, 0.5491, 0.8539]]}}, "values": {"formation_energy_eV_per_atom": 0.022, "energy_above_hull_meV_per_atom": 158, "cohesive_energy_eV_per_atom": 5.41, "band_gap_eV": 3.3, "gap_is_direct": false, "least_direct_gap_eV": 3.41, "density_g_per_cm3": 1.26, "volume_Å3_per_atom": 9.71, "magnetic_order": "none", "covalent_groups_of_non_metals_per_formula_unit": {"C30H22": 1}, "dimensions_of_bonding": 0, "is_polar": false, "nearest_neighbours_Å": {"C–H": 1.08, "C–C": 1.39}, "neighbours": {"C1, C2, C3, C4, C5, C7, C8, C9, C11, C13 and C15": "1 H at 1.08 to 1.09 Å and 2 C at 1.39 to 1.40 Å (C–C–C 119 to 123°)", "C6, C10, C12 and C14": "3 C at 1.39 to 1.48 Å", "H1, H2, H3, H4, H5, H6, H7, H8, H9, H10 and H11": "1 C at 1.08 to 1.09 Å"}, "lowest_mixture_of_other_formulas": [{"formula": "CH4", "space_group": "I-43m", "share_of_atoms": 0.529, "formation_energy_eV_per_atom": -0.258, "structure_is_from": "the Materials Project"}, {"formula": "C", "share_of_atoms": 0.471}], "energy_above_that_mixture_meV_per_atom": 158}, "measured": ["Measured at 150 K: a = 6.088 Å, b = 8.412 Å, c = 10.656 Å, α = 104.52°, β = 91.26° and γ = 92.36° (Gagnon et al., Cryst. Growth & Design, 2010; COD 4500038). The relaxed volume is 4.3% smaller. In the measured cell, the relaxed fractional coordinates put every atom but H within 0.08 Å of its measured place, and every H within 0.22 Å. A measured place of H is often rough, above all where it was found with X-rays, which hardly see H and put it too near the atom that it is bonded to.", "Measured: volume 9.78 Å³/atom (93 K, diffraction).", "Measured: volume 10.15 Å³/atom (150 K, diffraction)."], "notes_on_the_results": {"notes": ["DFT reaches this structure both by itself and after a learned potential has taken the relaxation's first steps. No distortion of lower symmetry was looked for, except any that an order of spins or orbitals brings, so the crystal may be unstable against one.", "The strongest bonds, judged by their lengths, form separate C₃₀H₂₂ groups, and the shortest contact between those is H–H at 2.36 Å. Between atoms other than H it is C–C at 3.27 Å.", "No moments survive from a start with parallel spins.", "The band gap is indirect, from a point near k = (0.31, 0.49, −0.16) to a point near k = (0.28, 0.03, 0.28). The least direct gap lies at a point near k = (0.21, 0.38, 0.2). Here k is in the reciprocal axes of the conventional cell."]}, "run_times": {"relaxation_and_ground_state": ["The learned potential PET-MAD, first guess at the structure, which DFT may not use (52 atoms): 55 s on 4 vCPUs (AMD EPYC).", "r²SCAN+rVV10 single point, 2 runs (52 atoms, spin-polarised): 8 s (18 k-points) and 11 s (24 k-points) on 16 vCPUs (AMD EPYC).", "r²SCAN+rVV10 relaxation, 5 runs (52 atoms): from 9 s (24 k-points, 2 steps) to 20 s (18 k-points, 13 steps) on 16 vCPUs (AMD EPYC), summing to 80 s.", "r²SCAN+rVV10 single point with band energies, 3 runs (52 atoms, 24 k-points): from 10 s (bands at 15 k-points) to 11 s (bands at 45 k-points) on 16 vCPUs (AMD EPYC), summing to 32 s.", "Together these used 39 vCPU-minutes."]}}